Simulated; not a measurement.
{"formula": "Mg14AgIn", "space_group": "P4/mmm", "property": "Bader charges", "method": {"name": "r²SCAN, with Bader's analysis of the density", "program": "our DFT code", "known_error": "In our tests on over 100 crystals, our DFT code's and VASP's mean charges of an element differed by 0.01 e in the median, and by about 0.3 e at most, in perchlorates, where our DFT code's match a calculation with all the electrons."}, "notes": ["Sites are numbered by element in the order of the structure's list, and are given only where an element's atoms differ by 0.05 e or more.", "A Bader charge is not an oxidation state: in a salt it's usually smaller, and in an alloy it also counts how the atoms share the space.", "Our own script averages the atoms' charges, and gives any maximum of the density on a bond between two like atoms of a non-metal or metalloid to those atoms.", "Electrons between the atoms, as in an electride, count as an atom's unless the density has a maximum there."], "values": {"mean_charges_e": {"Mg": 0.51, "Ag": -3.74, "In": -3.45}, "charges_of_unlike_sites_e": {"Mg1": -0.34, "Mg2": -0.19, "Mg3": 0.92, "Mg4": 0.34, "Mg5": 0.65}, "mean_basin_volumes_Å3": {"Mg": 17.2, "Ag": 53.7, "In": 55.2}}, "structure": {"cell": {"a": 6.378, "c": 8.604}, "sites": [["Mg", "1a", 0, 0, 0], ["Mg", "1c", 0.5, 0.5, 0], ["Mg", "2e", 0, 0.5, 0.5], ["Mg", "2f", 0, 0.5, 0], ["Mg", "8r", 0.2457, 0.2457, 0.26], ["Ag", "1b", 0, 0, 0.5], ["In", "1d", 0.5, 0.5, 0.5]], "relaxed_in": "r²SCAN", "starting_structure": "a calculated one from the Alexandria database"}, "ground_state": {"method": "r²SCAN", "program": "our DFT code", "energy_above_hull_meV_per_atom": 34, "magnetic_order": "none"}, "run_times": {"this_property": ["Our DFT code, r²SCAN single point with Bader charges (16 atoms, 640 k-points): 27 s on 16 vCPUs (AMD EPYC)."]}}